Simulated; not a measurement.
{"kind": "a ferroelectric domain wall in a random alloy", "material": "Ga₀.₇₅₀Sc₀.₂₅₀N", "phase": "wurtzite (P6₃mc), whose non-polar parent has flat hexagonal layers. That phase is assumed, and needn't be the stable one, nor switch in practice", "condition": "on its own relaxed lattice", "wall": "180° wall on (10-10), the zigzag inversion boundary IDB*", "method": "Plane-wave PAW DFT at 0 K, with no applied field and no zero-point energy, in the DFT code, whose builds are named with the runs below. The main method is r²SCAN+rVV10, on whose forces the structures were relaxed. The periodic cell has 216 sites and two walls, and is 25 Å long. It holds one random arrangement (number 1), with the guests spread evenly over the planes, and its lattice is the single domain's, relaxed in the host's shape. The wall's energy is the mean of four walls, from two cells in which the domains have changed places, so that the alloy's local preference for either domain cancels. One wall was then put at four places, 2.8 Å apart, which climbing elastic bands join, with the wall held flat, so that all the rows of atoms in one plane reverse together. A wall that moves row by row meets lower barriers. The learned potential PET-MAD proposed starts and steps. It relaxed 6 shaken copies of each single domain, 11 of each place of the wall and several starting paths for each band, and DFT tried the lowest. A copy of a single domain in which a row had reversed wasn't counted, though in a rich alloy one can be lower. The values in r²SCAN, PBEsol, LDA and HSE06 are single points on the main method's structures, stretched as each one's lattice of the pure host is, which tend to agree better than separate relaxations would. In a rich alloy the pure host's stretch leaves the other methods under stress. The DFT code's energies are on a shifted 2×2×1 k-mesh, at a cutoff of 540 eV (510 in HSE06). Its search for lower electronic states was on for each of those points, which were closed shells, without spin.", "numerical_checks": "One arrangement in a small cell is only a sample. Along one series of AlScN the wall's energy strayed from a smooth trend by up to about 20%. Barriers hold only for the cell that is named, since in AlN eight lone defects' effects on one changed by 100% of their mean size, on average, in a cell of twice the area.", "series": ["The 180° wall on (10-10), the zigzag inversion boundary IDB*, in GaN alloyed with Sc, in arrangement 1, changing the share of its Ga that is replaced", "The 180° wall on (10-10), the zigzag inversion boundary IDB*, in GaN with about 25% of its Ga replaced, in arrangement 1, changing the guests"], "lab_check": "No measured barrier or binding energy was found, nor any directly measured wall energy, so those are unchecked. The main method met five of six marks on walls' structure and gap, which were set beforehand. At GaN's (10-10) wall one domain's Ga layers lie 7.5 pm along c from the other's N layers, against a measured 8 ± 1 (7% less), and the wall expands by 4.7 pm, against 0 ± 4, which is the miss (1.7% of the planes' spacing; Labat et al., doi:10.1021/acsnano.5b03857). That plane is lower than (11-20), as is seen. The gap there is unchanged within 0.4%, where luminescence suggests a fall of 0.55% (arXiv:1607.04036). That met its mark only barely, so small changes of a gap shouldn't be trusted. In GaN with 31% Sc, the steps between facing columns are 2% larger for the metals, and 15% smaller for N, than those imaged in a film that its authors modelled at that share (arXiv:2312.08645).", "doubts": ["Some of these results are doubtful; see the notes after them."], "wall_energy_mJ_per_m2": {"r²SCAN+rVV10": 229, "r²SCAN": 215, "PBEsol": 210, "LDA": 227, "HSE06": 206}, "mean_barrier_of_the_three_steps_in_both_directions_mJ_per_m2": {"r²SCAN+rVV10": 386, "r²SCAN": 382, "PBEsol": 360, "LDA": 384, "HSE06": 382}, "agreement": "The methods agree on the sign of the wall's energy, and span 10% of the largest value. The methods agree on the sign of the mean barrier to one step of the wall, and span 7% of the largest value.", "frame": "The wall lies in the xy plane, with the domain A above it and B below, and a step moves it upwards, so that B grows. From the non-polar parent, A's cations are shifted against its anions towards +x, and B's towards −x, and at a 90° wall both towards +z as well. A row is a line of atoms along x.", "steps": [{"band": 1, "cations_in_the_rows_that_reverse": {"Ga": 9, "Sc": 3}, "barrier_upwards_and_downwards_eV": {"r²SCAN+rVV10": [2.288, 2.648], "r²SCAN": [2.285, 2.629], "PBEsol": [2.162, 2.47], "LDA": [2.244, 2.587], "HSE06": [2.29, 2.621]}}, {"band": 2, "cations_in_the_rows_that_reverse": {"Ga": 9, "Sc": 3}, "barrier_upwards_and_downwards_eV": {"r²SCAN+rVV10": [2.453, 2.325], "r²SCAN": [2.439, 2.317], "PBEsol": [2.29, 2.179], "LDA": [2.395, 2.274], "HSE06": [2.432, 2.317]}}, {"band": 3, "cations_in_the_rows_that_reverse": {"Ga": 9, "Sc": 3}, "barrier_upwards_and_downwards_eV": {"r²SCAN+rVV10": [2.558, 2.439], "r²SCAN": [2.543, 2.424], "PBEsol": [2.387, 2.291], "LDA": [2.511, 2.416], "HSE06": [2.542, 2.425]}}], "in_r²SCAN+rVV10": {"lattice_Å": {"a": 3.267, "c": 5.195}, "shift_between_the_domains_as_a_share_of_the_pure_host's": 0.951, "wall's_area_in_the_cell_Å2": 101.8, "pure_host's_wall_energy_mJ_per_m2": 343, "bonds_and_charges": {"about": "An ion's neighbours are the counter-ions within 1.27 times the mean of its three shortest bonds.", "in_a_single_domain": {"Ga": {"ions_by_number_of_neighbours": {"4": 81}, "shortest_mean_longest_bond_Å": [1.914, 1.957, 2.023], "least_and_most_Bader_charge": [1.63, 1.66]}, "N": {"least_and_most_Bader_charge": [-1.79, -1.65]}, "Sc": {"ions_by_number_of_neighbours": {"4": 27}, "shortest_mean_longest_bond_Å": [2.029, 2.073, 2.134], "least_and_most_Bader_charge": [1.87, 1.92]}}, "within_2.9_Å_of_the_walls": {"Ga": {"ions_by_number_of_neighbours": {"4": 36}, "shortest_mean_longest_bond_Å": [1.901, 1.951, 2.067], "least_and_most_Bader_charge": [1.63, 1.68]}, "N": {"least_and_most_Bader_charge": [-1.77, -1.65]}, "Sc": {"ions_by_number_of_neighbours": {"4": 12}, "shortest_mean_longest_bond_Å": [2.035, 2.077, 2.175], "least_and_most_Bader_charge": [1.89, 1.92]}}}}, "gap_on_the_k-mesh,_which_misses_Γ,_in_a_single_domain_and_with_the_walls_eV": {"r²SCAN+rVV10": [3.54, 3.45], "HSE06": [4.34, 4.25]}, "structure_in_r²SCAN+rVV10": {"about": "The atoms within 2.9 Å of the plane where the domains were joined, in Å.", "cell": [[10.389, 0.0, 0.0], [0.0, 9.801, 0.0], [-0.005, 1.628, 25.532]], "atoms": ["Ga -0.384 6.458 -1.893", "N 2.891 6.628 -1.879", "Ga -0.389 -0.024 -1.948", "N 2.765 -0.032 -1.870", "Ga -0.369 3.347 -1.906", "N 2.900 3.175 -1.948", "Ga 4.843 6.538 -1.864", "N 8.059 6.380 -1.955", "Sc 4.861 0.017 -1.847", "N 8.045 0.085 -1.961", "Ga 4.835 3.252 -1.900", "N 8.065 3.300 -1.934", "Ga 2.164 8.160 -0.999", "N 0.102 8.143 -0.956", "Ga 2.170 1.630 -1.070", "N 0.198 1.642 -1.176", "Sc 2.402 4.888 -0.892", "N 0.275 4.903 -0.917", "Sc 7.615 8.144 -0.950", "N 5.511 8.088 -0.933", "Ga 7.508 1.688 -1.036", "N 5.544 1.734 -0.948", "Ga 7.366 4.842 -1.032", "N 5.331 4.892 -0.981", "Ga 0.307 8.121 1.029", "N 2.285 8.086 0.928", "Sc 0.139 1.658 0.907", "N 2.245 1.710 0.876", "Ga 0.384 4.938 1.060", "N 2.358 4.908 1.182", "Ga 5.570 8.176 1.017", "N 7.538 8.240 1.114", "Ga 5.618 1.651 0.972", "N 7.684 1.642 0.945", "Ga 5.465 4.876 0.972", "N 7.434 4.783 0.898", "Sc 2.873 9.823 1.877", "N -0.247 9.713 1.986", "Ga 2.924 3.211 1.883", "N -0.298 3.386 1.958", "Ga 2.967 6.572 1.925", "N -0.237 6.529 1.946", "Ga 8.169 9.835 1.943", "N 4.975 9.835 1.869", "Ga 8.155 3.293 1.880", "N 4.876 3.229 1.794", "Sc 8.084 6.449 1.921", "N 4.945 6.546 1.903"]}, "notes_on_the_results": {"doubts": ["Band 3 didn't fully converge, and the largest force at its top is 0.01 eV/Å."]}, "run_times": ["r²SCAN+rVV10 relaxation of the unit cell, with starts or steps proposed by the learned potential PET-MAD, and its Berry phases (4 atoms): 25 s on 8 vCPUs (AMD EPYC).", "r²SCAN+rVV10 relaxations and elastic bands of a clean wall in the DFT code, with starts or steps proposed by the learned potential PET-MAD (36 atoms): 317 s on 8 vCPUs (AMD EPYC).", "r²SCAN+rVV10 single points, with a search for lower electronic states (36 atoms): 57 s on 8 vCPUs (AMD EPYC).", "r²SCAN+rVV10 relaxations of the alloy's two single domains, in the DFT code, with starts or steps proposed by the learned potential PET-MAD (216 atoms): 259 s on 16 vCPUs (AMD EPYC).", "r²SCAN+rVV10 relaxations of the alloy with the wall at one place, in the DFT code, with starts or steps proposed by the learned potential PET-MAD, 5 runs (216 atoms): 164 to 201 s each on 16 vCPUs (AMD EPYC).", "r²SCAN+rVV10 elastic bands of one step of the wall, in the DFT code, with starts or steps proposed by the learned potential PET-MAD, 3 runs (216 atoms): 1,742 to 2,049 s each on 16 vCPUs (AMD EPYC).", "r²SCAN+rVV10 single points, with a search for lower electronic states (216 atoms): 2,179 s on 16 vCPUs (AMD EPYC).", "r²SCAN relaxation of the unit cell, with starts or steps proposed by the learned potential PET-MAD, and its Berry phases (4 atoms): 25 s on 8 vCPUs (AMD EPYC).", "r²SCAN single points, with a search for lower electronic states (216 atoms): 1,568 s on 16 vCPUs (AMD EPYC).", "PBEsol relaxation of the unit cell, with starts or steps proposed by the learned potential PET-MAD, and its Berry phases (4 atoms): 22 s on 8 vCPUs (AMD EPYC).", "PBEsol single points, with a search for lower electronic states (216 atoms): 494 s on 16 vCPUs (AMD EPYC).", "LDA relaxation of the unit cell, with starts or steps proposed by the learned potential PET-MAD, and its Berry phases (4 atoms): 28 s on 8 vCPUs (AMD EPYC).", "LDA single points, with a search for lower electronic states (216 atoms): 469 s on 16 vCPUs (AMD EPYC).", "HSE06 relaxation of the unit cell, with starts or steps proposed by the learned potential PET-MAD (4 atoms): 28 s on 8 vCPUs (AMD EPYC).", "HSE06 single points, with a search for lower electronic states (216 atoms): 235 s on one H200."]}